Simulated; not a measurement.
{"material": "amorphous Sb₁₉As₉Te₆₅Se₇", "nominal_atomic_percent": {"As": 9.0, "Sb": 19.0, "Se": 7.0, "Te": 65.0}, "how_its_cells_were_made": "A learned potential (a NEP) cooled 6 melts of about 100 atoms (starting temperature 1200 K) at 0.7 to 2.1 K/ps, under 0.3 GPa, and another, PET-MAD, annealed them. VASP, in r²SCAN+rVV10 without spin, then relaxed each glass's atoms and volume at 0 K. The melts were cooled under a load, which was chosen to bring six trial glasses near their measured densities. So fast a quench leaves more disorder than a real glass has, and the composition may really crystallise or unmix.", "cells": 6, "density": {"method": "The volume that VASP's r²SCAN+rVV10 gave after the learned potential's quench.", "known_error": "It was about 4% under the measured density in 32 chalcogenide glasses and films.", "g_per_cm3": 5.68}, "thermal_conductivity": {"method": "Calculated by the harmonic theory of Allen and Feldman, in r²SCAN+rVV10 without spin, by our plane-wave PAW DFT code. That relaxed each cell's atoms again at its volume, to 0.003 eV/Å, and found its force constants by perturbation theory, at 300 eV and Γ. They were interpolated to 4×4×4 wavevectors, with the long-ranged forces of the Born charges. Those forces are left out in cells 3, 4, 5 and 6, and the levels there are smeared by 0.05 eV. A mode's diffusivity sums its couplings to the others by the heat flux, and we gave that sum's delta function a Gaussian's standard deviation of 0.26 to 0.28 meV, which is four spacings of the lower half of the modes. The modes have Bose–Einstein statistics, and the structure is frozen at every temperature. Anharmonicity, the long free paths of sound waves, any electrons' heat and a film's interfaces are left out.", "known_error": "It usually reads low, and it failed its check on changes. For about 35 chalcogenide glasses and films at room temperature, it gave a median of about 0.75 of the measured value, and 0.6 to 1.15 for eight in ten. Most bulk selenides read about 0.7, as did Ge₂Sb₂Te₅, the best-measured film, while one laboratory's films and two Te-rich glasses mostly read high. It followed the changes among bulk Ge–Ga–Se glasses, but among like tellurides it did worse than assuming none. Other temperatures are unchecked, and many such glasses soften or crystallise below 600 K.", "numerical_tests": "In tests on about ten chalcogenide cells, another k-point moved the value at 300 K by up to 4%, and the recommended 500 eV by about 1% at most. Leaving out the Born charges' forces lowered it by 2 to 6%. VASP's force constants, with our own sum, gave 7% more in one cell. Twice the atoms moved GeSe₂'s by −1 ± 3%.", "cautions": ["Some of these results are doubtful; see the notes after them."], "at_300_k_w_per_m_k": 0.148, "its_standard_error_over_the_cells": 0.002, "by_cell_at_300_k_w_per_m_k": {"1": 0.144, "2": 0.153, "3": 0.144, "4": 0.152, "5": 0.148, "6": 0.147}, "thermal_diffusivity_at_300_k_mm2_per_s": 0.127, "by_temperature_w_per_m_k": {"100 K": 0.14, "150 K": 0.145, "200 K": 0.146, "250 K": 0.147, "300 K": 0.148, "400 K": 0.148, "500 K": 0.149, "600 K": 0.149}, "notes_on_the_results": {"cautions": ["In cells 1, 5 and 6, some interpolated modes away from Γ are imaginary, and are left out.", "Cell 1: It had an imaginary mode of 2.1 cm⁻¹ at Γ, and was pushed along that and relaxed again.", "Cell 3: It had an imaginary mode of 5.8 cm⁻¹ at Γ, and was pushed along that and relaxed again.", "Cell 5: Its response to a field was very uneven, or off by over 10% by the program's estimate, so it was run again without the field."]}}, "minimum_thermal_conductivity": {"method": "Cahill and Pohl's formula, for comparison, with the speeds of sound from Voigt's averages of VASP's r²SCAN+rVV10 elastic constants. For those a learned potential proposed how the ions follow a strain.", "known_error": "It reads high. For about 35 chalcogenides, the value at 300 K was a median 1.3 times the measured one, and 1.1 to 2.1 for eight in ten. Such cells' Young's moduli average about 14% under the measured ones, so the speeds are probably a little low.", "longitudinal_and_transverse_speeds_km_per_s": [2.17, 1.15], "at_300_k_w_per_m_k": 0.23, "at_high_temperature_w_per_m_k": 0.23}, "thermodynamics": {"method": "Our harmonic sums over the same r²SCAN+rVV10 modes of our DFT code, at constant volume.", "known_error": "They weren't checked against measurements. They leave out anharmonicity, expansion, the glass transition and the configurational entropy.", "heat_capacity_j_per_g_k": {"100 K": 0.175, "150 K": 0.193, "200 K": 0.2, "250 K": 0.204, "300 K": 0.206, "400 K": 0.208, "500 K": 0.209, "600 K": 0.209}, "vibrational_entropy_at_300_k_j_per_k_and_mole_of_atoms": 49.9, "zero_point_energy_mev_per_atom": 17.7}, "vibrations": {"method": "Our sums over the same harmonic r²SCAN+rVV10 modes and Allen–Feldman diffusivities of our DFT code, with the cells pooled. A participation ratio is 1 where all atoms share a mode's energy equally.", "known_error": "They weren't checked against measurements. In four cells of various glasses, VASP's wavenumbers agreed within about 5 cm⁻¹ (root mean square). So small a cell describes the lowest band poorly, and overstates a localised mode's participation ratio.", "columns": ["per cent of the modes", "their mean diffusivity in mm²/s", "per cent of the conductivity at 300 K", "their mean participation ratio at Γ", "per cent of the infrared intensity at Γ, by the Born charges of cells 1 and 2"], "by_wavenumber_per_cm": {"0 to 20": [3.9, 0.486, 15.2, 0.44, 2.1], "20 to 40": [13.4, 0.263, 28.5, 0.5, 6.2], "40 to 60": [16.5, 0.181, 24.1, 0.48, 9.5], "60 to 80": [15.1, 0.126, 15.2, 0.42, 12.2], "80 to 100": [10.8, 0.082, 7.1, 0.29, 13.7], "100 to 120": [7.0, 0.05, 2.8, 0.18, 15.2], "120 to 140": [7.1, 0.045, 2.5, 0.17, 12.0], "140 to 160": [9.5, 0.036, 2.7, 0.19, 12.1], "160 to 180": [8.4, 0.023, 1.5, 0.14, 8.3], "180 to 200": [4.3, 0.008, 0.3, 0.06, 4.1], "200 to 220": [2.5, 0.005, 0.1, 0.04, 2.8], "220 to 240": [0.9, 0.001, 0.0, 0.03, 0.8], "240 to 260": [0.5, 0.0, 0.0, 0.02, 1.0]}}, "notes_on_the_results": {"remarks": ["1 of the 6 melts showed Bragg peaks at first, and ended amorphous only when cooled again, faster."]}, "run_times": ["r²SCAN+rVV10 relaxation, perturbation theory with a field and Allen–Feldman sums in our DFT code, 3 runs (100 atoms): 3,293 to 7,662 s each on 16 vCPUs (AMD EPYC).", "r²SCAN+rVV10 relaxation, perturbation theory and Allen–Feldman sums in our DFT code, 4 runs (100 atoms): 3,206 to 6,171 s each on 16 vCPUs (AMD EPYC)."]}